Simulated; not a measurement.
{"formula": "Mg3ZnO4", "space_group": "Cm", "property": "point defect", "of": {"defect": "Zn vacancy"}, "method": {"name": "HSE06 supercell at one k-point, with the atoms held where r²SCAN left them after a search in PBEsol, and corrected for its size", "program": "VASP 6.6.1, with our DFT code for the band gap and the permittivities, and pydefect 0.10.1 for the correction", "known_error": "This sort of defect wasn't checked systematically, but donors' levels deeper than 0.1 eV were 0.3 eV from measured ones on average, and anion vacancies' 0.5 eV; it binds localised holes less deeply than our study in r²SCAN, by up to 2 eV in the widest gaps."}, "notes": ["Charges from +4 to −2 were calculated, in a supercell of 72 atoms whose images lie 9.8 Å apart. There, at one mean-value k-point, away from Γ, VASP relaxed 47 defect structures with PBEsol, and then, with r²SCAN, the best at each charge that the defect held. A relaxation stops, often at its first step in the second functional, once it is predicted to gain under 4 meV more in the first or 8 meV in the second, and that gain is counted. One that runs out of steps may have up to 50 meV left. The size correction (after Kumagai and Oba) uses a static permittivity of 5.9 to 7.2 by axis.", "At a charge of 0 or above, the vacancy's holes can bond the anions around it in many ways. So further starting structures brought those anions together, or moved one towards the empty site. The most promising new structures, if any, were also relaxed in r²SCAN, and count where it finds them clearly lower. A still lower one isn't ruled out.", "Only the nearest neighbours are listed, so longer bonds may be left out.", "The remaining notes are on the crystal's structure and ground state.", "The gap in r²SCAN is typically 20 to 30% too narrow, by our tests."], "caution": "Some of these results are doubtful; see the notes after them.", "structure": {"cell": {"a": 11.656, "b": 3.274, "c": 5.655, "beta": 119}, "sites": [["Mg", "2a", 0, 0, 0], ["Mg", "2a", 0.2488, 0, 0.915], ["Mg", "2a", 0.498, 0, 0.5028], ["Zn", "2a", 0.7461, 0, 0.4172], ["O", "2a", 0.0554, 0, 0.723], ["O", "2a", 0.3032, 0, 0.3046], ["O", "2a", 0.5503, 0, 0.2197], ["O", "2a", 0.8053, 0, 0.8086]], "relaxed_in": "r²SCAN", "starting_structure": "an ordered model of a disordered alloy, made by putting other elements into a structure from the Materials Project or the Crystallography Open Database and relaxing it with the learned potential PET-OMat"}, "values": {"host_band_gap_eV": 4.32, "stable_charges": null, "transition_levels": [{"charges": "+2/+1", "above_valence_band_eV": null, "below_conduction_band_eV": null}, {"charges": "+1/-1", "above_valence_band_eV": null, "below_conduction_band_eV": null}, {"charges": "-1/-2", "above_valence_band_eV": 2.09, "below_conduction_band_eV": 2.23}]}, "ground_state": {"method": "r²SCAN", "program": "our DFT code", "energy_above_hull_meV_per_atom": 82, "magnetic_order": "none"}, "notes_on_the_results": {"notes": ["VASP then ran HSE06 on five of the defect's structures and on the perfect cell, with the atoms held. Those are the states that were stable in r²SCAN or might become so, and the hybrid hasn't tested any other charge. The valence-band top is the perfect cell's highest level, moved by r²SCAN's step from its k-point to the true top, and the gap of 4.3 eV is HSE06's by our DFT code.", "As the Fermi level rises through the gap, the defect's charge seems to go from +2 to +1, then −1, then −2. (+2/+1) isn't settled, and came out 0.88 eV above the valence-band top and 3.44 eV below the conduction-band bottom. (+1/−1) isn't settled: at a charge of 0, a further hole may well be held like the one before it, but this method can't show by how much. Whatever that state's energy, the charges +1 and −1 cross 1.02 eV above the valence-band top and 3.30 eV below the conduction-band bottom, so the acceptor level is at least that deep. The charge of +1 may not be stable at all, since the state at a charge of 0 may lie lower. (−1/−2) lies 2.09 eV above the valence-band top and 2.23 eV below the conduction-band bottom.", "Counting from the valence-band top, the study from r²SCAN's energies, in the same gap, has (+2/+1) at 0.63 eV; (+1/−1) unsettled at 0.67 eV; (−1/−2) at 2.74 eV. That study's energy at a charge of −1 isn't plain r²SCAN's, whose self-interaction tends to spread a carrier. The trapped hole's energy is taken from its orbital, as calculated in the same structure without that carrier. Not all of that study's levels are settled.", "At a charge of −2, its 4 nearest O (at first 1.99 Å away) move by 0.2 to 0.5 Å outwards. At a charge of −1, with one unpaired electron and 75% of the atoms' spin on one O, its 4 nearest O (at first 1.99 Å away) move by 0.1 to 0.5 Å outwards. At a charge of +1, with one unpaired electron and 62% of the atoms' spin on one O, one O atom nearby moves 2.6 Å, into the empty site, and then has 1 O at 1.45 Å. At a charge of +2, one O atom nearby moves 2.2 Å, into the empty site, and then has 2 O at 1.50 Å.", "At a charge of +1, HSE06 leaves a force of 1.6 eV/Å, net of any in the perfect cell, on an atom, so that state might gain up to some tenths of an eV by relaxing. With self-interaction taken out, the study in r²SCAN traps a hole 2.74 eV from the valence-band top, at a charge of −1. Methods can differ by half an eV or more on such a carrier, even on one structure.", "HSE06 often makes so wide a gap too narrow, by a few tenths of an eV or, in the widest, by over 2 eV, so levels may lie further from one edge or both than is given, and one just inside the true gap may be missed.", "The remaining notes are on the crystal's structure and ground state.", "Another structure of this formula, one from the Materials Project in space group Pm-3m, lies 60 meV per atom below the crystal."]}, "run_times": {"this_property": ["Our DFT code, r²SCAN single point (8 atoms, 96 k-points): 5 s on 4 vCPUs (AMD EPYC).", "Our DFT code, HSE06 single point (8 atoms, 48 k-points): 14 s on 16 vCPUs (AMD EPYC).", "Our DFT code, r²SCAN single point with band energies (8 atoms, 225 k-points, bands at 4 k-points): 7 s on 4 vCPUs (AMD EPYC).", "Our DFT code, r²SCAN DFPT Γ-point phonons, permittivity and Born charges with their ground state (8 atoms, 96 k-points, further k-points of its own for the field's response): 18 s on 16 vCPUs (Intel Xeon).", "pydefect, finite-size charge corrections, 54 runs: 2 to 3 s each on 4 vCPUs, summing to 2.0 min.", "Its runs, timed or not, include those on the perfect crystal, and the semilocal search for the defect's structures."]}}